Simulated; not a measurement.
{"formula": "BeZnSi2P4", "space_group": "I-4", "property": "infrared spectrum", "method": {"name": "r²SCAN, from the harmonic vibrations at Γ and the Born charges", "program": "dft", "known_error": "In our tests of r²SCAN on 200 measured infrared and Raman lines of 41 crystals, half of the frequencies were within 1.6% and nine in ten within 7%, soft ones worst, but no intensity was compared with a measurement."}, "notes": ["By symmetry, the optical modes are 3A, seen in Raman spectra alone; and 6B + 6E, seen in both Raman and infrared spectra.", "Only a few kinds of bond are examined in naming a mode's motion, so it may also stretch others.", "The lines are at their harmonic, transverse frequencies. Stability away from Γ wasn't calculated. Intensities are areas, averaged over directions and for a mole of the formula as it's written. A relative one has the largest as 100, and is null where symmetry forbids the line. Brackets give the direction of the field that is absorbed. Only the main shares of the kinetic energy are given.", "The remaining notes are on the crystal's structure and ground state.", "The gap in r²SCAN is typically 20 to 30% too narrow, by our tests."], "structure": {"cell": {"a": 5.242, "c": 10.356}, "sites": [["Be", "2a", 0, 0, 0], ["Zn", "2c", 0, 0.5, 0.25], ["Si", "2b", 0, 0, 0.5], ["Si", "2d", 0, 0.5, 0.75], ["P", "8g", 0.2372, 0.2519, 0.8803]], "relaxed_in": "r²SCAN", "starting_structure": "a calculated one from the Open Quantum Materials Database"}, "values": {"infrared_active_lines": 12, "strongest_line_cm-1": 534, "its_intensity_km_per_mol": 1328, "total_intensity_km_per_mol": 2742, "highest_polar_longitudinal_frequency_cm-1": 575, "lines": [{"frequency_cm-1": 142, "symmetry": "E (⊥ c)", "relative_intensity": 0, "raman_active": true, "kinetic_energy": "Zn 46%, P 36%"}, {"frequency_cm-1": 155, "symmetry": "B (∥ c)", "relative_intensity": 0, "raman_active": true, "kinetic_energy": "Zn 57%, P 22%, Si 21%"}, {"frequency_cm-1": 226, "symmetry": "E (⊥ c)", "relative_intensity": 0, "raman_active": true, "kinetic_energy": "P 52%, Si 39%"}, {"frequency_cm-1": 247, "symmetry": "B (∥ c)", "relative_intensity": 2, "raman_active": true, "kinetic_energy": "P 53%, Si 32%, Be 15%"}, {"frequency_cm-1": 314, "symmetry": "E (⊥ c)", "relative_intensity": 7, "raman_active": true, "kinetic_energy": "P 67%, Zn 21%"}, {"frequency_cm-1": 329, "symmetry": "A", "relative_intensity": null, "raman_active": true, "kinetic_energy": "P 100%"}, {"frequency_cm-1": 345, "symmetry": "A", "relative_intensity": null, "raman_active": true, "kinetic_energy": "P 100%"}, {"frequency_cm-1": 358, "symmetry": "B (∥ c)", "relative_intensity": 12, "raman_active": true, "kinetic_energy": "P 67%, Zn 17%, Si 15%"}, {"frequency_cm-1": 393, "symmetry": "A", "relative_intensity": null, "raman_active": true, "kinetic_energy": "P 100%", "motion": "stretches Si–P"}, {"frequency_cm-1": 457, "symmetry": "B (∥ c)", "relative_intensity": 6, "raman_active": true, "kinetic_energy": "Si 49%, P 49%", "motion": "stretches Si–P"}, {"frequency_cm-1": 459, "symmetry": "E (⊥ c)", "relative_intensity": 7, "raman_active": true, "kinetic_energy": "Si 62%, P 34%", "motion": "stretches Si–P"}, {"frequency_cm-1": 481, "symmetry": "E (⊥ c)", "relative_intensity": 23, "raman_active": true, "kinetic_energy": "Si 47%, P 38%, Be 16%", "motion": "stretches Si–P"}, {"frequency_cm-1": 498, "symmetry": "B (∥ c)", "relative_intensity": 17, "raman_active": true, "kinetic_energy": "Si 54%, P 43%", "motion": "stretches Si–P"}, {"frequency_cm-1": 534, "symmetry": "E (⊥ c)", "relative_intensity": 100, "raman_active": true, "kinetic_energy": "Be 66%, P 24%", "motion": "stretches Be–P"}, {"frequency_cm-1": 558, "symmetry": "B (∥ c)", "relative_intensity": 32, "raman_active": true, "kinetic_energy": "Be 76%, P 17%", "motion": "stretches Be–P"}]}, "ground_state": {"method": "r²SCAN", "program": "dft", "energy_above_hull_meV_per_atom": 10, "magnetic_order": "none"}, "notes_on_the_results": {"notes": ["The Born charges, as means over directions and each element's atoms, are 1.28 for Be, 1.45 for Zn, 2.12 for Si and −1.75 for P."]}, "run_times": {"this_property": ["r²SCAN DFPT Γ-point phonons, permittivity and Born charges with their ground state (8 atoms, 5×5×5 k-mesh, further k-points of its own for the field's response): 15 s on 16 vCPUs (AMD EPYC)."]}}